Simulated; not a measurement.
{"formula": "BiSb3Te6", "space_group": "Cm", "property": "point defect", "of": {"defect": "Te on Sb's site", "site": ["Sb", "2a", 0.4961, 0, 0.5022]}, "method": {"name": "r²SCAN+rVV10 supercell at one k-point, searched from several starting structures in PBEsol, corrected for its size, and set against HSE06's band edges", "program": "VASP 6.6.1, with our DFT code for the band edges and the permittivity, and pydefect 0.10.1 for the correction", "known_error": "This sort of defect wasn't checked systematically, but donors' levels deeper than 0.1 eV were 0.4 eV from measured ones on average, and anion vacancies' 0.6 eV; formation energies were 0.5 eV off for Schottky and Frenkel pairs, nearly all in halides, and a like calculation of neutral oxygen vacancies was 0.8 eV off."}, "notes": ["The remaining notes are on the crystal's structure and ground state.", "The ground state's two gaps alone don't show whether spin–orbit coupling has inverted the bands.", "Without spin–orbit coupling, the gap in r²SCAN+rVV10 of a compound of Pb, Bi or Po can be far wider than the real one, as it is in PbTe and Bi₂Te₃.", "With spin–orbit coupling a gap in r²SCAN+rVV10 is usually too narrow, unless the bands are inverted, so it needn't be nearer the real one than the gap without."], "caution": "Some of these results are doubtful; see the notes after them.", "values": {"host_band_gap_eV": 0.52, "stable_charges": [1, 0, -1], "transition_levels": [{"charges": "+1/0", "above_valence_band_eV": 0.39, "below_conduction_band_eV": 0.12}, {"charges": "0/-1", "above_valence_band_eV": 0.46, "below_conduction_band_eV": 0.06}], "formation_energy_with_fermi_level_at_valence_band_top_eV": {"+1": 0.41, "0": 0.8, "-1": 1.25, "-2": 2.03, "-3": 2.69}, "formation_energy_with_fermi_level_in_mid_gap_eV": 0.66, "growth_for_these_energies": {"favours_the_defect": "most", "chemical_potentials_from_elements_at_0_K_eV": {"Te": 0.0, "Sb": -0.33}, "in_equilibrium_with": ["elemental Te", "solid Bi₂Te₃ from the Materials Project"]}, "opposite_growth": {"chemical_potentials_from_elements_at_0_K_eV": {"Te": -0.22, "Sb": 0.0}, "in_equilibrium_with": ["elemental Sb", "solid Bi₂Te₃ from the Materials Project"], "adds_to_formation_energy_eV": 0.56}, "unpaired_electrons": {"+1": 0, "0": 1, "-1": 0}}, "structure": {"cell": {"a": 20.88, "b": 4.313, "c": 7.473, "beta": 96.87}, "sites": [["Bi", "2a", 0, 0, 0], ["Sb", "2a", 0.1931, 0, 0.3981], ["Sb", "2a", 0.4961, 0, 0.5022], ["Sb", "2a", 0.6881, 0, 0.8981], ["Te", "2a", 0.095, 0, 0.6962], ["Te", "2a", 0.2715, 0, 0.0896], ["Te", "2a", 0.4147, 0, 0.7988], ["Te", "2a", 0.5965, 0, 0.2028], ["Te", "2a", 0.7718, 0, 0.5937], ["Te", "2a", 0.9153, 0, 0.3132]], "relaxed_in": "r²SCAN+rVV10", "starting_structure": "a calculated one from the Alexandria database"}, "ground_state": {"method": "r²SCAN+rVV10", "program": "our DFT code", "energy_above_hull_meV_per_atom": 0, "magnetic_order": "none"}, "notes_on_the_results": {"notes": ["Charges from +1 to −3 were calculated, in a supercell of 50 atoms whose images lie 11.4 Å apart. There, at one mean-value k-point, away from Γ, VASP relaxed 21 defect structures with PBEsol, and then, with r²SCAN+rVV10, the best at each charge that the defect held. A relaxation stops, often at its first step in the second functional, once it is predicted to gain under 4 meV more in the first or 8 meV in the second, and that gain is counted. One that runs out of steps may have up to 50 meV left. The size correction (after Kumagai and Oba) uses a static permittivity of 24 to 196 by axis, from our DFT code's perturbation theory with r²SCAN. That functional gives this crystal a direct gap of only 0.38 eV, so the permittivity is a rough one, from a coarse k-mesh that avoids the points of high symmetry. Of three sites it is on the one that is lowest at a charge of +1, by 0.00 and 0.01 eV in PBEsol. Its other charges were started only there, and on another site its levels may differ.", "Aligned by the mean electrostatic potential, HSE06's valence-band top lies 0.12 eV below r²SCAN+rVV10's, and its conduction-band bottom 0.04 eV above r²SCAN+rVV10's, whose gap is 0.35 eV with the supercell's settings. These values leave out spin–orbit coupling, which narrows the ground state's gap by 0.29 eV. Unless it is said below, a deep level stays put while those edges move, so its depth changes by that edge's shift.", "At a charge of +1, it has 6 Te at 3.01 to 3.28 Å, where Sb had 6 Te at 2.95 to 3.24 Å. At a charge of 0, with one unpaired electron and 59% of the atoms' spin on two Te, it has 6 Te at 2.98 to 3.40 Å, where Sb had 6 Te at 2.95 to 3.24 Å. At a charge of −1, it has 5 Te at 2.88 to 3.42 Å, where Sb had 6 Te at 2.95 to 3.24 Å (of which 1 Te is now 3.64 Å away).", "At a charge of −2 and −3, where it isn't stable, the last carriers may be the band's own, which only so small a cell holds near the defect. The level (0/−1) lies so near the conduction-band bottom that the charge −1 may not be stable. The charge 0 is stable by only 0.03 eV, which is within this method's error, so it may not be stable at all. Only the nearest neighbours are listed, so longer bonds may be left out."]}, "run_times": {"this_property": ["Our DFT code, r²SCAN single point, 2 runs (10 atoms): 8 s (36 k-points) and 26 s (135 k-points) on 4 vCPUs (AMD EPYC).", "Our DFT code, r²SCAN single point with band energies (10 atoms, 80 k-points, bands at 130 k-points): 25 s on 16 vCPUs (AMD EPYC).", "Our DFT code, r²SCAN single point with band energies, 3 runs (10 atoms): from 19 s (64 k-points, bands at 4 k-points) to 23 s (80 k-points, bands at 5 k-points) on 4 vCPUs (AMD EPYC), summing to 63 s.", "Our DFT code, HSE06 single point with band energies (10 atoms, 64 k-points, bands at 6 k-points): 6.8 min on 16 vCPUs (AMD EPYC).", "Our DFT code, r²SCAN DFPT permittivity and Born charges with their ground state (10 atoms, 25 k-points): 2.1 min on 16 vCPUs (AMD EPYC).", "Our DFT code, r²SCAN DFPT Γ-point phonons with their ground state (10 atoms, 25 k-points): 9.8 min on 16 vCPUs (AMD EPYC).", "pydefect, finite-size charge corrections, 22 runs: 2 to 3 s each on 4 vCPUs (Intel Xeon), summing to 56 s.", "Its runs, timed or not, include those on the perfect crystal, and any on an element, but not those behind its hull of competing phases."]}}